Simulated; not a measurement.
{"formula": "Ca2PN3", "space_group": "Cmce", "property": "large polarons", "method": {"name": "r²SCAN, by Fröhlich's model and Feynman's solution of it, from the band masses, the Born charges and the vibrations at Γ", "program": "dft", "known_error": "In our tests on six simple semiconductors and halides, the electrons' coupling lay within 20% of the value that follows from measurements in five (listed by Devreese, arXiv:cond-mat/0004497) and was half of it in CuCl (whose measured phonon we took from memory), and holes, edges of d or f bands and compounds of Pb, Bi or Po weren't tested."}, "notes": ["Masses are in electron masses, at the polar phonons' energy from each band edge, and α is the Fröhlich coupling. The model leaves out short-range forces, which can trap a carrier whatever its α.", "Here k is in the reciprocal vectors of the cell that is given.", "The remaining notes are on the crystal's structure and ground state.", "The gap in r²SCAN is typically 20 to 30% too narrow, by our tests."], "structure": {"cell": {"a": 5.188, "b": 10.301, "c": 11.251}, "sites": [["Ca", "8f", 0, 0.0524, 0.1424], ["Ca", "8f", 0, 0.1377, 0.5741], ["P", "8f", 0, 0.2445, 0.3349], ["N", "8e", 0.25, 0.2887, 0.25], ["N", "8f", 0, 0.0888, 0.3597], ["N", "8f", 0, 0.1603, 0.9496]], "relaxed_in": "r²SCAN", "starting_structure": "a calculated one from the Materials Project"}, "values": {"electron_frohlich_coupling": 1.66, "electron_polaron_binding_meV": 119, "electron_polaron_mass_m_e": 0.87, "hole_frohlich_coupling": 2.55, "hole_polaron_binding_meV": 183, "hole_polaron_mass_m_e": null, "mean_longitudinal_polar_phonon_meV": 70}, "ground_state": {"method": "r²SCAN", "program": "dft", "energy_above_hull_meV_per_atom": 0, "magnetic_order": "none"}, "notes_on_the_results": {"notes": ["ε∞ is 4.77 and ε₀ is 15.4, and 1/ε∞ − 1/ε₀, as a mean over directions, is 0.144. The longitudinal polar modes that screen most lie between 30 and 130 meV. One mean stands for them only roughly.", "Electrons, at the zone-boundary point k = (0, 1, 0): the conductivity mass is 0.62, and α uses ⟨√m⟩² = 0.63. Summed over the polar modes, α is 1.66, and with a mean phonon of 70 meV the length √(ħ/2mω) is 9.3 Å. The polaron is bound by 119 meV, and its mass is 0.87. By direction and band, the masses run from about 0.37 to 1.2 or more, so one mass stands for them only roughly.", "Holes, at Γ: the conductivity mass is 0.93, and α uses ⟨√m⟩² = 1.5. Summed over the polar modes, α is 2.55, and with a mean phonon of 69 meV the length √(ħ/2mω) is 6.0 Å. The polaron is bound by 183 meV, and its mass is 2.1. With the band's anisotropy, the coupling adds to the polaron's mass, to first order, as α = 3.98 would in a round band. By direction and band, the masses run from about 0.38 to 43 or more, so one mass stands for them only roughly. The band is no ellipsoid, and by a rough estimate its warping could change the polaron's mass by over a fifth. So the polaron's mass counts as no value. At the zone-boundary point k = (0, 1, 0) the valence bands are within 0.04 eV of this edge, which a parabola with that conductivity mass wouldn't be, so the holes' values are rough.", "Each band within 0.12 eV of an edge is calculated out to 0.4 Å⁻¹ from it, and interpolated smoothly between the calculated directions. The conductivity mass is from the carriers' mean squared speed in those bands, by Boltzmann's weights. Their kT is set to two fifths of the phonons' energy, so that a parabolic band's current would be carried at that energy.", "For the coupling and the range of masses, a band is taken as a parabola in each direction, which understates α and the polaron's mass where it flattens further out. Where it doesn't reach the phonons' energy, the parabola is fitted where it comes nearest to that, and is rough. In the coupling, a split-off band counts by its Boltzmann factor at 300 K, or is left out if it's over 0.04 eV away and flat in some direction. A polaron's mass is the conductivity mass times the factor that Feynman's whole solution gives for the ellipsoid that best fits its band."]}, "run_times": {"this_property": ["r²SCAN DFPT Γ-point phonons, permittivity and Born charges with their ground state (24 atoms, 30 k-points, 30-point k-mesh for the density and further k-points of its own for the field's response): 39 s on 16 vCPUs (AMD EPYC).", "r²SCAN single point with band energies, 2 runs (24 atoms, 30 k-points, bands at 56 k-points): 10 to 11 s each on 16 vCPUs (AMD EPYC).", "r²SCAN single point with band energies (24 atoms, 30 k-points, bands at 169 k-points): 79 s on 4 vCPUs (Intel Xeon).", "Together these used 21 vCPU-minutes."]}}